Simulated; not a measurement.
{"series": "on hydroxylated monoclinic HfO₂(-111), with 2.3 terminal OH and 2.3 bridging OH per nm²: MEt₃ binds at O–H and loses Et as C₂H₆", "what_changes": "the central atom M", "about": "These values are gathered from the members' own records, and the series may have further members that aren't given here. A pair of members is compared in the methods that have both. The methods disagree on it if two put it in opposite orders, each by more than any stated margin, and it's otherwise too close to tell if one is within that margin. Signs are counted likewise. A percentage is null where the mean size is within the margin. Agreement between methods doesn't show that they're right.", "quantities": [{"quantity": "the barrier from the lowest earlier minimum on the surface to the saddle, in eV", "methods_and_checks": ["Plane-wave PAW DFT on slabs in the DFT code, with no zero-point terms. A learned potential proposed the structures, r²SCAN+rVV10 converged them, and any other method is a single point on those. This sort of step missed our check against measurements. Against 4 measured apparent activation energies, of silanes with silica's OH and of water with Al–CH₃, with zero-point terms added, r²SCAN+rVV10 was off by 0.27 eV on average (31% of their mean size), and too low in 2. On the same structures the error was 0.26 eV (30%) in HSE06-D3(BJ), 0.28 eV (33%) in rev-vdW-DF2, 0.48 eV (56%) in RPBE. Of 5 differences over 0.3 eV between those cases, r²SCAN+rVV10 had the right sign in 3, and was off by 0.45 eV (55%) on average. One reference was measured in supercritical CO₂, and one is our slope through two measured rates. No barrier of a metal precursor, or on a nitride, was checked. As a rough test of energies, one molecule's ligand exchanges in r²SCAN+rVV10 released this share of a whole cycle's measured heat, which includes the film's condensation: 72% for Al₂O₃. RPBE has no dispersion term, so can put a state that dispersion binds, as it does a large adsorbed molecule, far too high. The methods' agreement is therefore also counted without it."], "members": [{"member": "Al (monomer)", "note": "Its own record lists a doubt.", "r²SCAN+rVV10": 0.46, "HSE06-D3(BJ)": 0.51, "rev-vdW-DF2": 0.4, "RPBE": 0.42, "ωB97M-V": 0.61}, {"member": "Ga", "note": "Its own record lists a doubt.", "r²SCAN+rVV10": 0.78, "HSE06-D3(BJ)": 0.81, "rev-vdW-DF2": 0.69, "RPBE": 0.6, "ωB97M-V": 0.93}], "agreement": {"margin": 0.03, "all methods but RPBE": {"on_each_member's_sign": {"agree": 2, "disagree": 0}, "on_each_pair's_order": {"agree": 1, "disagree": 0}}, "all methods": {"on_each_member's_sign": {"agree": 2, "disagree": 0}, "on_each_pair's_order": {"agree": 1, "disagree": 0}}, "HSE06-D3(BJ) against r²SCAN+rVV10": {"on_each_member's_sign": {"agree": 2, "disagree": 0}, "on_each_pair's_order": {"agree": 1, "disagree": 0}, "mean_difference": 0.04, "mean_absolute_difference_as_percent_of_the_mean_size": 6.5, "mean_absolute_difference_in_changes_between_members_as_percent_of_their_mean_size": 6.2}, "rev-vdW-DF2 against r²SCAN+rVV10": {"on_each_member's_sign": {"agree": 2, "disagree": 0}, "on_each_pair's_order": {"agree": 1, "disagree": 0}, "mean_difference": -0.075, "mean_absolute_difference_as_percent_of_the_mean_size": 12.1, "mean_absolute_difference_in_changes_between_members_as_percent_of_their_mean_size": 9.4}, "ωB97M-V against r²SCAN+rVV10": {"on_each_member's_sign": {"agree": 2, "disagree": 0}, "on_each_pair's_order": {"agree": 1, "disagree": 0}, "mean_difference": 0.15, "mean_absolute_difference_as_percent_of_the_mean_size": 24.2, "mean_absolute_difference_in_changes_between_members_as_percent_of_their_mean_size": 0.0}, "RPBE against r²SCAN+rVV10": {"on_each_member's_sign": {"agree": 2, "disagree": 0}, "on_each_pair's_order": {"agree": 1, "disagree": 0}, "mean_difference": -0.11, "mean_absolute_difference_as_percent_of_the_mean_size": 17.7, "mean_absolute_difference_in_changes_between_members_as_percent_of_their_mean_size": 43.8}}}, {"quantity": "the largest rise on the whole way from the reactants to the products, any desorption included, in eV", "methods_and_checks": ["Plane-wave PAW DFT on slabs in the DFT code, with no zero-point terms. A learned potential proposed the structures, r²SCAN+rVV10 converged them, and any other method is a single point on those. This sort of step missed our check against measurements. Against 4 measured apparent activation energies, of silanes with silica's OH and of water with Al–CH₃, with zero-point terms added, r²SCAN+rVV10 was off by 0.27 eV on average (31% of their mean size), and too low in 2. On the same structures the error was 0.26 eV (30%) in HSE06-D3(BJ), 0.28 eV (33%) in rev-vdW-DF2, 0.48 eV (56%) in RPBE. Of 5 differences over 0.3 eV between those cases, r²SCAN+rVV10 had the right sign in 3, and was off by 0.45 eV (55%) on average. One reference was measured in supercritical CO₂, and one is our slope through two measured rates. No barrier of a metal precursor, or on a nitride, was checked. As a rough test of energies, one molecule's ligand exchanges in r²SCAN+rVV10 released this share of a whole cycle's measured heat, which includes the film's condensation: 72% for Al₂O₃. RPBE has no dispersion term, so can put a state that dispersion binds, as it does a large adsorbed molecule, far too high. The methods' agreement is therefore also counted without it."], "members": [{"member": "Al (monomer)", "note": "Its own record lists a doubt.", "r²SCAN+rVV10": 0.46, "HSE06-D3(BJ)": 0.51, "rev-vdW-DF2": 0.4, "RPBE": 0.42, "ωB97M-V": 0.61}, {"member": "Ga", "note": "Its own record lists a doubt.", "r²SCAN+rVV10": 0.78, "HSE06-D3(BJ)": 0.81, "rev-vdW-DF2": 0.69, "RPBE": 0.92, "ωB97M-V": 0.93}], "agreement": {"margin": 0.03, "all methods but RPBE": {"on_each_member's_sign": {"agree": 2, "disagree": 0}, "on_each_pair's_order": {"agree": 1, "disagree": 0}}, "all methods": {"on_each_member's_sign": {"agree": 2, "disagree": 0}, "on_each_pair's_order": {"agree": 1, "disagree": 0}}, "HSE06-D3(BJ) against r²SCAN+rVV10": {"on_each_member's_sign": {"agree": 2, "disagree": 0}, "on_each_pair's_order": {"agree": 1, "disagree": 0}, "mean_difference": 0.04, "mean_absolute_difference_as_percent_of_the_mean_size": 6.5, "mean_absolute_difference_in_changes_between_members_as_percent_of_their_mean_size": 6.2}, "rev-vdW-DF2 against r²SCAN+rVV10": {"on_each_member's_sign": {"agree": 2, "disagree": 0}, "on_each_pair's_order": {"agree": 1, "disagree": 0}, "mean_difference": -0.075, "mean_absolute_difference_as_percent_of_the_mean_size": 12.1, "mean_absolute_difference_in_changes_between_members_as_percent_of_their_mean_size": 9.4}, "ωB97M-V against r²SCAN+rVV10": {"on_each_member's_sign": {"agree": 2, "disagree": 0}, "on_each_pair's_order": {"agree": 1, "disagree": 0}, "mean_difference": 0.15, "mean_absolute_difference_as_percent_of_the_mean_size": 24.2, "mean_absolute_difference_in_changes_between_members_as_percent_of_their_mean_size": 0.0}, "RPBE against r²SCAN+rVV10": {"on_each_member's_sign": {"agree": 2, "disagree": 0}, "on_each_pair's_order": {"agree": 1, "disagree": 0}, "mean_difference": 0.05, "mean_absolute_difference_as_percent_of_the_mean_size": 14.5, "mean_absolute_difference_in_changes_between_members_as_percent_of_their_mean_size": 56.3}}}, {"quantity": "the saddle's energy from the gas, in eV", "methods_and_checks": ["Plane-wave PAW DFT on slabs in the DFT code, with no zero-point terms. A learned potential proposed the structures, r²SCAN+rVV10 converged them, and any other method is a single point on those. This sort of step missed our check against measurements. Against 4 measured apparent activation energies, of silanes with silica's OH and of water with Al–CH₃, with zero-point terms added, r²SCAN+rVV10 was off by 0.27 eV on average (31% of their mean size), and too low in 2. On the same structures the error was 0.26 eV (30%) in HSE06-D3(BJ), 0.28 eV (33%) in rev-vdW-DF2, 0.48 eV (56%) in RPBE. Of 5 differences over 0.3 eV between those cases, r²SCAN+rVV10 had the right sign in 3, and was off by 0.45 eV (55%) on average. One reference was measured in supercritical CO₂, and one is our slope through two measured rates. No barrier of a metal precursor, or on a nitride, was checked. As a rough test of energies, one molecule's ligand exchanges in r²SCAN+rVV10 released this share of a whole cycle's measured heat, which includes the film's condensation: 72% for Al₂O₃. RPBE has no dispersion term, so can put a state that dispersion binds, as it does a large adsorbed molecule, far too high. The methods' agreement is therefore also counted without it."], "members": [{"member": "Al (monomer)", "note": "Its own record lists a doubt.", "r²SCAN+rVV10": -1.68, "HSE06-D3(BJ)": -1.76, "rev-vdW-DF2": -1.35, "RPBE": 0.19, "ωB97M-V": -1.56}, {"member": "Ga", "note": "Its own record lists a doubt.", "r²SCAN+rVV10": -0.84, "HSE06-D3(BJ)": -0.89, "rev-vdW-DF2": -0.55, "RPBE": 0.92, "ωB97M-V": -0.7}], "agreement": {"margin": 0.03, "all methods but RPBE": {"on_each_member's_sign": {"agree": 2, "disagree": 0}, "on_each_pair's_order": {"agree": 1, "disagree": 0}}, "all methods": {"on_each_member's_sign": {"agree": 0, "disagree": 2}, "on_each_pair's_order": {"agree": 1, "disagree": 0}}, "HSE06-D3(BJ) against r²SCAN+rVV10": {"on_each_member's_sign": {"agree": 2, "disagree": 0}, "on_each_pair's_order": {"agree": 1, "disagree": 0}, "mean_difference": -0.065, "mean_absolute_difference_as_percent_of_the_mean_size": 5.2, "mean_absolute_difference_in_changes_between_members_as_percent_of_their_mean_size": 3.6}, "rev-vdW-DF2 against r²SCAN+rVV10": {"on_each_member's_sign": {"agree": 2, "disagree": 0}, "on_each_pair's_order": {"agree": 1, "disagree": 0}, "mean_difference": 0.31, "mean_absolute_difference_as_percent_of_the_mean_size": 24.6, "mean_absolute_difference_in_changes_between_members_as_percent_of_their_mean_size": 4.8}, "ωB97M-V against r²SCAN+rVV10": {"on_each_member's_sign": {"agree": 2, "disagree": 0}, "on_each_pair's_order": {"agree": 1, "disagree": 0}, "mean_difference": 0.13, "mean_absolute_difference_as_percent_of_the_mean_size": 10.3, "mean_absolute_difference_in_changes_between_members_as_percent_of_their_mean_size": 2.4}, "RPBE against r²SCAN+rVV10": {"on_each_member's_sign": {"agree": 0, "disagree": 2}, "on_each_pair's_order": {"agree": 1, "disagree": 0}, "mean_difference": 1.81, "mean_absolute_difference_as_percent_of_the_mean_size": 144.0, "mean_absolute_difference_in_changes_between_members_as_percent_of_their_mean_size": 13.1}}}, {"quantity": "the adsorption energy, in eV", "methods_and_checks": ["Plane-wave PAW DFT on slabs in the DFT code, with no zero-point terms. A learned potential proposed the structures, r²SCAN+rVV10 converged them, and any other method is a single point on those. This sort of step missed our check against measurements. Against 4 measured apparent activation energies, of silanes with silica's OH and of water with Al–CH₃, with zero-point terms added, r²SCAN+rVV10 was off by 0.27 eV on average (31% of their mean size), and too low in 2. On the same structures the error was 0.26 eV (30%) in HSE06-D3(BJ), 0.28 eV (33%) in rev-vdW-DF2, 0.48 eV (56%) in RPBE. Of 5 differences over 0.3 eV between those cases, r²SCAN+rVV10 had the right sign in 3, and was off by 0.45 eV (55%) on average. One reference was measured in supercritical CO₂, and one is our slope through two measured rates. No barrier of a metal precursor, or on a nitride, was checked. As a rough test of energies, one molecule's ligand exchanges in r²SCAN+rVV10 released this share of a whole cycle's measured heat, which includes the film's condensation: 72% for Al₂O₃. RPBE has no dispersion term, so can put a state that dispersion binds, as it does a large adsorbed molecule, far too high. The methods' agreement is therefore also counted without it."], "members": [{"member": "Al (monomer)", "note": "Its own record lists a doubt.", "r²SCAN+rVV10": -2.15, "HSE06-D3(BJ)": -2.26, "rev-vdW-DF2": -1.75, "RPBE": -0.23, "ωB97M-V": -2.17}, {"member": "Ga", "note": "Its own record lists a doubt.", "r²SCAN+rVV10": -1.61, "HSE06-D3(BJ)": -1.71, "rev-vdW-DF2": -1.24, "RPBE": 0.31, "ωB97M-V": -1.63}], "agreement": {"margin": 0.03, "all methods but RPBE": {"on_each_member's_sign": {"agree": 2, "disagree": 0}, "on_each_pair's_order": {"agree": 1, "disagree": 0}}, "all methods": {"on_each_member's_sign": {"agree": 1, "disagree": 1}, "on_each_pair's_order": {"agree": 1, "disagree": 0}}, "HSE06-D3(BJ) against r²SCAN+rVV10": {"on_each_member's_sign": {"agree": 2, "disagree": 0}, "on_each_pair's_order": {"agree": 1, "disagree": 0}, "mean_difference": -0.105, "mean_absolute_difference_as_percent_of_the_mean_size": 5.6, "mean_absolute_difference_in_changes_between_members_as_percent_of_their_mean_size": 1.9}, "rev-vdW-DF2 against r²SCAN+rVV10": {"on_each_member's_sign": {"agree": 2, "disagree": 0}, "on_each_pair's_order": {"agree": 1, "disagree": 0}, "mean_difference": 0.385, "mean_absolute_difference_as_percent_of_the_mean_size": 20.5, "mean_absolute_difference_in_changes_between_members_as_percent_of_their_mean_size": 5.6}, "ωB97M-V against r²SCAN+rVV10": {"on_each_member's_sign": {"agree": 2, "disagree": 0}, "on_each_pair's_order": {"agree": 1, "disagree": 0}, "mean_difference": -0.02, "mean_absolute_difference_as_percent_of_the_mean_size": 1.1, "mean_absolute_difference_in_changes_between_members_as_percent_of_their_mean_size": 0.0}, "RPBE against r²SCAN+rVV10": {"on_each_member's_sign": {"agree": 1, "disagree": 1}, "on_each_pair's_order": {"agree": 1, "disagree": 0}, "mean_difference": 1.92, "mean_absolute_difference_as_percent_of_the_mean_size": 102.1, "mean_absolute_difference_in_changes_between_members_as_percent_of_their_mean_size": 0.0}}}, {"quantity": "the reaction energy, in eV", "methods_and_checks": ["Plane-wave PAW DFT on slabs in the DFT code, with no zero-point terms. A learned potential proposed the structures, r²SCAN+rVV10 converged them, and any other method is a single point on those. This sort of step missed our check against measurements. Against 4 measured apparent activation energies, of silanes with silica's OH and of water with Al–CH₃, with zero-point terms added, r²SCAN+rVV10 was off by 0.27 eV on average (31% of their mean size), and too low in 2. On the same structures the error was 0.26 eV (30%) in HSE06-D3(BJ), 0.28 eV (33%) in rev-vdW-DF2, 0.48 eV (56%) in RPBE. Of 5 differences over 0.3 eV between those cases, r²SCAN+rVV10 had the right sign in 3, and was off by 0.45 eV (55%) on average. One reference was measured in supercritical CO₂, and one is our slope through two measured rates. No barrier of a metal precursor, or on a nitride, was checked. As a rough test of energies, one molecule's ligand exchanges in r²SCAN+rVV10 released this share of a whole cycle's measured heat, which includes the film's condensation: 72% for Al₂O₃. RPBE has no dispersion term, so can put a state that dispersion binds, as it does a large adsorbed molecule, far too high. The methods' agreement is therefore also counted without it."], "members": [{"member": "Al (monomer)", "note": "Its own record lists a doubt.", "r²SCAN+rVV10": -3.66, "HSE06-D3(BJ)": -3.7, "rev-vdW-DF2": -3.29, "RPBE": -2.3, "ωB97M-V": -3.65}, {"member": "Ga", "note": "Its own record lists a doubt. In RPBE another of its products lies lower.", "r²SCAN+rVV10": -2.52, "HSE06-D3(BJ)": -2.55, "rev-vdW-DF2": -2.19, "RPBE": -1.24, "ωB97M-V": -2.51}], "agreement": {"margin": 0.03, "all methods but RPBE": {"on_each_member's_sign": {"agree": 2, "disagree": 0}, "on_each_pair's_order": {"agree": 1, "disagree": 0}}, "all methods": {"on_each_member's_sign": {"agree": 2, "disagree": 0}, "on_each_pair's_order": {"agree": 1, "disagree": 0}}, "HSE06-D3(BJ) against r²SCAN+rVV10": {"on_each_member's_sign": {"agree": 2, "disagree": 0}, "on_each_pair's_order": {"agree": 1, "disagree": 0}, "mean_difference": -0.035, "mean_absolute_difference_as_percent_of_the_mean_size": 1.1, "mean_absolute_difference_in_changes_between_members_as_percent_of_their_mean_size": 0.9}, "rev-vdW-DF2 against r²SCAN+rVV10": {"on_each_member's_sign": {"agree": 2, "disagree": 0}, "on_each_pair's_order": {"agree": 1, "disagree": 0}, "mean_difference": 0.35, "mean_absolute_difference_as_percent_of_the_mean_size": 11.3, "mean_absolute_difference_in_changes_between_members_as_percent_of_their_mean_size": 3.5}, "ωB97M-V against r²SCAN+rVV10": {"on_each_member's_sign": {"agree": 2, "disagree": 0}, "on_each_pair's_order": {"agree": 1, "disagree": 0}, "mean_difference": 0.01, "mean_absolute_difference_as_percent_of_the_mean_size": 0.3, "mean_absolute_difference_in_changes_between_members_as_percent_of_their_mean_size": 0.0}, "RPBE against r²SCAN+rVV10": {"on_each_member's_sign": {"agree": 2, "disagree": 0}, "on_each_pair's_order": {"agree": 1, "disagree": 0}, "mean_difference": 1.32, "mean_absolute_difference_as_percent_of_the_mean_size": 42.7, "mean_absolute_difference_in_changes_between_members_as_percent_of_their_mean_size": 7.0}}}]}